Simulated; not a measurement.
{"formula": "DySnGe", "space_group": "Cmcm", "property": "Raman spectrum", "method": {"name": "harmonic modes at Γ, from force constants by perturbation theory in r²SCAN", "program": "Our DFT code, with our own scripts for the modes and their symmetries", "known_error": "In our tests on 8 metals, half of 23 measured Raman lines were met within 2.1%, but three were 13 to 15% off."}, "notes": ["Only a few kinds of bond are examined in naming a mode's motion, so it may also stretch others.", "The lines' areas aren't calculated.", "The k-points can move a metal's low modes far: in our tests a denser mesh raised one by half in one metal, and made a large imaginary one real in another.", "Our tests of these vibrations against measurement had no crystal with a partly filled 4f shell in the core.", "The values leave out spin–orbit coupling.", "The remaining notes are on the crystal's structure and ground state.", "Dy is calculated as trivalent, with its 4f electrons held in the core, so their moment and levels are left out. Its PAW file is pslibrary's, regenerated with an added f projector that was set by agreement with VASP.", "The ground state's values with spin–orbit coupling are our DFT code's without it, plus the changes that VASP finds in r²SCAN, since our DFT code can't add it with our PAW files that hold 4f electrons in the core."], "caution": "Some of these results are doubtful; see the notes after them.", "values": {"lines_allowed_by_symmetry": 9, "strongest_line_cm-1": null, "strongest_line_percent_of_area": null, "strongest_line_efficiency_1e-9_per_cm_per_sr": null, "total_efficiency_1e-9_per_cm_per_sr": null, "lines": [{"frequency_cm-1": 67, "symmetry": "Ag", "kinetic_energy_and_motion": "Sn 100%"}, {"frequency_cm-1": 85, "symmetry": "B1g", "kinetic_energy_and_motion": "Dy 77%, Ge 23%"}, {"frequency_cm-1": 92, "symmetry": "B3g", "kinetic_energy_and_motion": "Dy 93%"}, {"frequency_cm-1": 115, "symmetry": "Ag", "kinetic_energy_and_motion": "Dy 95%"}, {"frequency_cm-1": 145, "symmetry": "B1g", "kinetic_energy_and_motion": "Ge 75%, Dy 21%"}, {"frequency_cm-1": 157, "symmetry": "B3g", "kinetic_energy_and_motion": "Sn 100%"}, {"frequency_cm-1": 170, "symmetry": "B1g", "kinetic_energy_and_motion": "Sn 96%"}, {"frequency_cm-1": 180, "symmetry": "Ag", "kinetic_energy_and_motion": "Ge 96%; stretches Ge–Ge"}, {"frequency_cm-1": 200, "symmetry": "B3g", "kinetic_energy_and_motion": "Ge 94%; stretches Ge–Ge"}], "optical_modes_by_where_symmetry_allows_them": {"Raman": "3Ag + 3B1g + 3B3g", "infrared": "2B1u + 2B2u + 2B3u"}}, "structure": {"cell": {"a": 4.237, "b": 16.592, "c": 4.028}, "sites": [["Dy", "4c", 0, 0.0956, 0.25], ["Sn", "4c", 0, 0.7442, 0.25], ["Ge", "4c", 0, 0.4496, 0.25]], "relaxed_in": "r²SCAN", "starting_structure": "a calculated one from the Materials Project"}, "ground_state": {"method": "r²SCAN", "program": "our DFT code", "energy_above_hull_meV_per_atom": 0, "magnetic_order_without_4f_moments": "none"}, "notes_on_the_results": {"notes": ["In r²SCAN the crystal has no gap, so any laser would be in resonance.", "A separate calculation of its harmonic spectrum, by frozen waves, found no imaginary mode at its own wavevectors."]}, "run_times": {"this_property": ["Our DFT code, r²SCAN DFPT Γ-point phonons with their ground state (6 atoms, 576 k-points): 4.5 min on 16 vCPUs (AMD EPYC)."]}}